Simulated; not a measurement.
{"formula": "Pd8SnAs2", "space_group": "C2/m", "property": "electric field gradients and quadrupole couplings", "method": {"name": "r²SCAN", "program": "dft", "known_error": "In our tests on 74 crystals, 83 quadrupole couplings of various elements lay typically 10% from the measured ones, and within 25% four times in five, though small ones can be far off."}, "notes": ["The gradients are for atoms at rest. Vzz is the tensor's principal value of largest size. A coupling is the size of eQVzz/h, for the isotope's tabulated quadrupole moment Q (Stone, IAEA, INDC(NDS)-0833, 2021). A site's number counts its element's sites in the structure's order.", "Spin–orbit coupling is left out, which can move the gradients at and beside Sn. In our tests it moved some heavy elements' by next to nothing, and Bi's in Bi₂Se₃ by over half."], "caution": "Some of these results are doubtful; see the notes after them.", "structure": {"cell": {"a": 14.554, "b": 4.063, "c": 6.379, "beta": 113.12}, "sites": [["Pd", "4i", 0.0946, 0, 0.4708], ["Pd", "4i", 0.1771, 0, 0.9533], ["Pd", "4i", 0.3193, 0, 0.7165], ["Pd", "4i", 0.4663, 0, 0.2397], ["Sn", "2a", 0, 0, 0], ["As", "4i", 0.3148, 0, 0.3223]], "relaxed_in": "r²SCAN", "starting_structure": "a guess, made by putting other elements into a known structure and scaling its cell"}, "values": {"sites": {"Pd1": {"Vzz_1e21_V_per_m2": null}, "Pd2": {"Vzz_1e21_V_per_m2": null}, "Pd3": {"Vzz_1e21_V_per_m2": null}, "Pd4": {"Vzz_1e21_V_per_m2": null}, "Sn": {"Vzz_1e21_V_per_m2": -10.8, "asymmetry": 0.5}, "As": {"Vzz_1e21_V_per_m2": -4.55, "asymmetry": 0.08, "Vzz_axis": "at 12° to its shortest bond (to Pd)", "isotope": "75As", "quadrupole_coupling_size_MHz": 34.2, "highest_NQR_line_MHz": 17.1}}}, "ground_state": {"method": "r²SCAN", "program": "dft", "energy_above_hull_meV_per_atom": 26, "magnetic_order": "none"}, "notes_on_the_results": {"notes": ["In 10²¹ V/m², Vzz comes out as −3.5 (asymmetry 0.02) at Pd1, +2.08 (asymmetry 0.66) at Pd2, −1.32 (asymmetry 0.21) at Pd3 and +6.23 (asymmetry 0.14) at Pd4. That isn't given as a value, since it's what is left of large parts that cancel, on which our codes have disagreed.", "At As, a coarser mesh of k-points changes the gradient by 8%.", "By Löwdin's projections, As's p orbital along the axis of Vzz holds 1.19 electrons, and the two across it 1.14 each on average. These counts move charge from anions to cations, so they compare only between sites with like neighbours, and to about 0.03 electron. In our tests an imbalance of under 0.2 electron followed the gradient poorly.", "At Sn, a coarser mesh of k-points may change the gradient by up to a quarter, or by 0.04 × 10²¹ V/m² where it is small.", "The remaining notes are on the crystal's structure and ground state.", "Another structure of this formula, one from Alexandria in space group P-1, lies 6 meV per atom below the crystal."]}, "run_times": {"this_property": ["r²SCAN single point with electric field gradients, 2 runs (11 atoms): 14 s (1,080 k-points) and 25 s (512 k-points) on 16 vCPUs.", "r²SCAN single point (11 atoms, 512 k-points): 32 s on 16 vCPUs (Intel Xeon).", "Together these used 19 vCPU-minutes."]}}